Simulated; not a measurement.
{"formula": "Cs2NaAlSb2", "space_group": "Ibam", "property": "Bader charges", "method": {"name": "r²SCAN+rVV10, with Bader's analysis of the density", "program": "our DFT code", "known_error": "In our tests on over 100 crystals, our DFT code's and VASP's mean charges of an element differed by 0.01 e in the median, and by about 0.3 e at most, in perchlorates, where our DFT code's match a calculation with all the electrons."}, "notes": ["A Bader charge is not an oxidation state: in a salt it's usually smaller, and in an alloy it also counts how the atoms share the space.", "Our own script averages the atoms' charges, and gives any maximum of the density on a bond between two like atoms of a non-metal or metalloid to those atoms.", "The values leave out spin–orbit coupling.", "The remaining notes are on the crystal's structure and ground state.", "The gap in r²SCAN+rVV10 is typically 20 to 30% too narrow, by our tests.", "With spin–orbit coupling a gap in r²SCAN+rVV10 is usually too narrow, so it needn't be nearer the real one than the gap without."], "values": {"mean_charges_e": {"Cs": 0.69, "Na": 0.79, "Al": 1.59, "Sb": -1.88}, "mean_basin_volumes_Å3": {"Cs": 42.2, "Na": 10.6, "Al": 11.5, "Sb": 55.7}}, "structure": {"cell": {"a": 7.302, "b": 16.912, "c": 7.082}, "sites": [["Cs", "8j", 0.2282, 0.173, 0], ["Na", "4a", 0, 0, 0.25], ["Al", "4b", 0.5, 0, 0.25], ["Sb", "8j", 0.2047, 0.4121, 0]], "relaxed_in": "r²SCAN+rVV10", "starting_structure": "a calculated one, made by putting other elements into a structure from the Materials Project or the Crystallography Open Database and relaxing it with the learned potential PET-OMat"}, "ground_state": {"method": "r²SCAN+rVV10", "program": "our DFT code", "energy_above_hull_meV_per_atom": 0, "magnetic_order": "none"}, "run_times": {"this_property": ["Our DFT code, r²SCAN+rVV10 single point with Bader charges (12 atoms, 96 k-points): 47 s on 4 vCPUs (Intel Xeon)."]}}